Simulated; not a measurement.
{"formula": "MgCoMn3O8", "space_group": "R-3m", "property": "magnetic ground state among collinear orders", "method": {"name": "r²SCAN+U (U = 2.3 eV on Co and 1.7 eV on Mn)", "program": "dft", "known_error": "On oxides and halides with a U in our tests, it told rightly whether a magnet has a net moment or is an antiferromagnet in 158 of 184, missed measured ordered moments by 0.3 μB on average, and gave an order to 10 of 11 that really have none. Its competing phases and elements may have used any of our builds. Put on one zero, their energies agreed within 0.13 meV per atom in nine of ten, but about one magnetic run in fifty ended in another state."}, "notes": ["The moments are spins alone, and a site's is that within a sphere whose radius is about 0.4 of its atom's shortest bond.", "A label such as O1 counts that element's sites, in the structure's order.", "In our tests on oxides, the gap in r²SCAN with a U missed measured ones by 0.5 eV on average, and was about as often too wide as too narrow."], "caution": "Some of these results are doubtful; see the notes after them.", "values": {"magnetic_order": "ferrimagnetic", "kind_of_order_is_decided_in_this_method": false, "net_moment_μB_per_formula_unit": 6.0, "magnetisation_T": 0.49, "site_moments_μB": {"Co": -2.6, "Mn": 2.7, "O1": -0.07, "O2": -0.06}, "list_of_orders": [{"order": "spins opposed in all of the Co–Mn pairs at 2.90 Å, all at 5.02 Å and none at 5.20 Å", "energy_meV_per_magnetic_atom": -3.7}, {"order": "the ground state's order (spins opposed in all of the Co–Mn pairs at 2.90 Å, all at 5.02 Å and all at 5.20 Å)", "energy_meV_per_magnetic_atom": -3.7}, {"order": "spins opposed in none of the Co–Mn pairs at 2.90 Å, none at 5.02 Å and all at 5.20 Å", "energy_meV_per_magnetic_atom": -0.3}, {"order": "parallel spins", "energy_meV_per_magnetic_atom": 0}]}, "structure": {"cell": {"a": 5.793, "c": 14.729}, "sites": [["Mg", "3a", 0, 0, 0], ["Co", "3b", 0, 0, 0.5], ["Mn", "9d", 0.5, 0, 0.5], ["O", "6c", 0, 0, 0.2326], ["O", "18h", 0.1527, 0.8473, 0.0974]], "relaxed_in": "r²SCAN+U (U = 2.3 eV on Co and 1.7 eV on Mn)", "starting_structure": "a calculated one from the Materials Project"}, "ground_state": {"method": "r²SCAN+U", "program": "dft", "energy_above_hull_meV_per_atom": 48}, "notes_on_the_results": {"notes": ["By their coarse meshes of k-points, the list's energies can be several meV off.", "The crystal's relaxation began in space group C2/m with 13 atoms in the primitive cell, and ended within 0.03 Å of the higher symmetry of space group R-3m.", "The magnetic order is undecided, since the lowest states are too close to rank with confidence. One of them has opposed spins and no net moment, and the values are for another. Spins are opposed in all of the Co–Mn pairs at 2.90 Å and in none of the Mn–Mn pairs at 2.90 Å.", "No state is clearly lower than this one, of those found from ten collinear starts. The list's distances and energies, per Co or Mn atom, are from rougher runs with fewer k-points, on the structure relaxed from parallel spins. With the two compared states relaxed and with the full k-points, this state lies 4.0 meV per Co or Mn atom below parallel spins. The gap depends on the order: in r²SCAN+U and on the same k-points, another state, with opposed spins and no net moment, has a gap that is 0.17 eV wider. The list leaves out further states, from +13.7 up.", "The electrons with a U may settle in several states, and this is the lowest that a search found in this cell."]}}